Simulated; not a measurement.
{"formula": "Ca2Pd3Al4Si", "space_group": "P-4m2", "property": "optical response and colour of a metal", "method": {"name": "r²SCAN", "program": "dft", "known_error": "In our tests on 21 metals, its reflectance near 633 nm missed the measured one by 4 percentage points in the median, but by 19 to 28 in copper, TiN and AuAl₂, and in an earlier test by 38 in VN."}, "notes": ["The spectrum is that of independent particles, without local fields or spin–orbit coupling. The free electrons' damping isn't calculated, but taken as 0.1 eV. The transitions between bands are smeared by 0.1 eV, and their lifetimes, which would smooth peaks and dips, are left out.", "A reflectance is a flat surface's at normal incidence, and the colour is that of its mirror reflection in daylight. They and ε are means over polarisations. The film is free-standing and has that mean ε, and the sunlight is AM1.5G. The sphere is far smaller than the wavelength, and a value for a range is a mean over photon energy.", "The lowest plasmon is taken as the first energy at which ε₁ rises through zero with an ε₂ under 2, or under 5 if that zero is sharp. The strongest peak of energy loss can lie far higher. Over 8 eV ε₁ often grazes zero, so the plasmon can be many eV wide, and another zero could have counted. Its energy hasn't been tested against measurement."], "structure": {"cell": {"a": 4.166, "c": 10.798}, "sites": [["Ca", "2g", 0, 0.5, 0.2485], ["Pd", "1a", 0, 0, 0], ["Pd", "2g", 0, 0.5, 0.6328], ["Al", "1c", 0.5, 0.5, 0.5], ["Al", "1d", 0, 0, 0.5], ["Al", "2g", 0, 0.5, 0.865], ["Si", "1b", 0.5, 0.5, 0]], "relaxed_in": "r²SCAN", "starting_structure": "a calculated one from the Alexandria database"}, "values": {"unscreened_plasma_energy_of_free_electrons_eV": 4.99, "least_unscreened_plasma_energy_over_polarisations_eV": 3.07, "polarisation_of_plasmon_and_onset": "across c", "lowest_plasmon_eV": 13.76, "interband_onset_eV": null, "reflectance_percent": {"450 nm": 57, "550 nm": 62, "633 nm": 65, "650 nm": 66}, "permittivity_at_633_nm": {"ε1": -10, "ε2": 14}, "interband_ε2": {"0.5 eV": 91, "0.75 eV": 55, "1 eV": 42, "1.25 eV": 21, "1.5 eV": 15, "2 eV": 14, "3 eV": 6.5, "5 eV": 5.6}, "plasmonic_quality_−ε1/ε2_at_633_nm": 0.71, "colour_CIELAB": {"L*": 83, "a*": -1, "b*": 5, "C*": 5}, "sunlight_absorbed_by_an_opaque_piece_percent": 31, "daylight_through_a_10_nm_film_percent": 31, "width_of_hyperbolic_range_eV": 0.0, "absorption_of_a_small_sphere_in_water_um2_per_um3": {"400 to 700 nm": 26, "700 to 1350 nm": 4.6}, "mean_interband_ε2_from_800_to_2500_nm": 40}, "ground_state": {"method": "r²SCAN", "program": "dft", "energy_above_hull_meV_per_atom": 112, "magnetic_order": "none"}, "notes_on_the_results": {"notes": ["The free electrons' plasma energy is 4.99 eV (5.7 across c and 3.1 along c). The plasmon is given for light polarised across c, where the crystal conducts best. With the transitions between bands, the lowest plasmon lies at 13.76 eV, where that polarisation's ε₁ rises through zero and ε₂, with the free electrons' part, is 0.77.", "For light polarised across c, the ε₂ of the transitions between bands is already over 1 at 0.3 eV, the lowest energy that is looked at, so no onset is given. A clear window, in which it stays under 1 just above the plasmon, is looked for only where the plasmon lies under 5 eV.", "At 633 nm, depending on the polarisation, it reflects 63% across c and 70% along c, a contrast of 7 points.", "The absorption of a small sphere of it in water has no strong, clear peak between 0.5 and 5 eV, but rises to 85 μm² per μm³ by 5 eV. The sphere's plasmon needs ε₁ near −3.5 and a small ε₂.", "From 3.29 eV to 4.19 eV, ε₁ is negative for one polarisation and positive for another, and that is the widest of several such stretches. But to count as hyperbolic it has to be larger in size than ε₂ in both, and no such range is 0.05 eV wide. Within that stretch it comes nearest at 3.52 eV, where ε is −2.3 + 8.1i across c and 1.6 + 7.3i along c."]}, "run_times": {"this_property": ["r²SCAN single point with independent-particle optics (10 atoms, 324 k-points, 162-point k-mesh for the optics, 129 bands, k·p interpolation between the k-points): 88 s on 4 vCPUs (AMD EPYC)."]}}